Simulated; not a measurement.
{"formula": "YInSe2", "space_group": "R3m", "property": "lattice thermal conductivity", "of": {"temperature_K": 300}, "method": {"name": "the phonons' Boltzmann equation with three-phonon, four-phonon and isotope scattering, and wave-like tunnelling between branches, on forces from r²SCAN+rVV10", "program": "The DFT code, phono3py 4.13 and FourPhonon 1.3, with our own scripts for the force constants", "known_error": "In our tests near 300 K, some in PBEsol, crystals that were too anharmonic for this method or had imaginary modes came out at 0.3 to 4 times the measured value."}, "notes": ["The crystal is taken as perfectly ordered, and any mixing of its elements on one kind of site, as in a solid solution, would usually lower the conductivity, and greatly if their masses differ widely.", "An element's sites are numbered in the order in which the structure lists them.", "Wavevectors q are in the reciprocal axes of the conventional cell."], "caution": "Some of these results are doubtful; see the notes after them.", "structure": {"cell": {"a": 4.089, "c": 23.401}, "sites": [["Y", "3a", 0, 0, 0], ["In", "3a", 0, 0, 0.1694], ["Se", "3a", 0, 0, 0.4019], ["Se", "3a", 0, 0, 0.5967]], "relaxed_in": "r²SCAN+rVV10", "starting_structure": "a calculated one from the Alexandria database"}, "values": {"conductivity_W_per_m_K": null}, "ground_state": {"method": "r²SCAN+rVV10", "program": "dft", "energy_above_hull_meV_per_atom": 54, "magnetic_order": "none"}, "notes_on_the_results": {"notes": ["The conductivity isn't settled, since at 300 K the calculated widths of its phonons are on average 19.8% of their frequencies, counting none as over 100%, and we trust this perturbation theory only up to 8%. Without four-phonon scattering, whose calculated rates are unsure once they are so high, the mean width would be 9.1%. The fitted force constants give no imaginary phonon.", "The solution itself came to 0.50 W/(m K), as a mean over directions. That and the figures below may be far off, and count as no values. In our tests, crystals that were too anharmonic mostly came out at 0.4 to 0.9 times their measured conductivities, but CuI at 4 times. The force constants were fitted to the forces in 150 randomly displaced supercells, with Born charges found by perturbation theory with r²SCAN.", "By direction, the solution came to 0.59 W/(m K) in the plane of a and b, and 0.31 along c.", "The heat capacity is 1.43 MJ/(m³ K). In displacements as large as classical thermal motion's, the cubic forces are 22% of the harmonic ones. The strongest bonds set that figure, which says little of a loosely held atom. Over all the modes, most of which carry little heat, the phonons' widths are on average 19.8% of their frequencies, and would be 9.1% without four-phonon scattering. Four-phonon collisions make 41% of the scattering of those that carry the heat.", "Half of the heat is carried by phonons below 85 cm⁻¹, and nine tenths below 193, in a spectrum that reaches 232. Half is carried by free paths of over 1.4 nm, in modes that hold 5.4% of the heat capacity. Half is carried by phonons that are faster than 1.8 km/s, and half by those that live longer than 0.89 ps. These medians follow whichever modes still carry the heat, so more scattering can raise them.", "By frequency, in steps of 25 cm⁻¹ from zero, the shares of the heat are 26, 8, 9, 19, 7, 3, 8, 13 and 6%. By branch, counted from the lowest at each wavevector, the first 6 carry 6, 17, 13, 6, 13 and 14%, and the other 6 together 32%.", "These are the 8 modes with the largest shares of the heat on this mesh of 3,969 wavevectors, each with its number of equivalent wavevectors, its frequency, speed and lifetime, and their joint share: branch 3 at q = (1/21, 0, 0), ×6, 17 cm⁻¹, 3.4 km/s, 16 ps, 5.1%; branch 2 at q = (1/21, 0, 0), ×6, 9 cm⁻¹, 2.0 km/s, 31 ps, 3.5%; branch 2 at q = (1/21, 1/21, 0), ×6, 16 cm⁻¹, 1.9 km/s, 26 ps, 2.1%; branch 2 at q = (2/21, 0, 0), ×6, 18 cm⁻¹, 1.8 km/s, 20 ps, 1.3%; branch 2 at q = (1/21, 1/21, 1/3), ×12, 18 cm⁻¹, 1.9 km/s, 8.4 ps, 1.2%; branch 2 at q = (1/21, 0, 1/3), ×6, 13 cm⁻¹, 2.0 km/s, 11 ps, 1.2%; branch 1 at q = (1/21, 0, 0), ×6, 7 cm⁻¹, 1.8 km/s, 12 ps, 1.1%; branch 2 at q = (0, 1/21, 1/3), ×6, 14 cm⁻¹, 2.1 km/s, 9.4 ps, 1.1%. The modes nearest Γ also stand for the longer waves that the mesh misses, so their shares, and those of the lowest frequencies, depend on the mesh. The four-phonon rates are sampled at random, so the lifetime and share of a mode that is scattered mostly that way can be far off.", "It would be 75% higher without four-phonon scattering, the same with one isotope of each element, and 1% higher by relaxation times. Tunnelling between modes gives 32% of it, or 0.16 W/(m K), which is left out of the shares of the heat above. Our own correction for the longest sound waves, which phono3py's mesh samples poorly, gives 5% of the conductivity. In grains of 100 nm, whose walls scatter every phonon, it is 0.47 W/(m K), or 94% as much. That includes 0.16 W/(m K) of tunnelling, which was calculated again with the walls' scattering added to the modes' widths. Of the heat in those grains, tunnelling aside, half is carried below 89 cm⁻¹ and nine tenths below 194, and the lowest three branches carry 31%. With tunnelling, the conductivity within such a grain is 0.56 W/(m K) along a, 0.56 along b and 0.30 along c. Tunnelling isn't calculated again for the mean values without four-phonon scattering and with one isotope of each element, but is held at 0.16 W/(m K).", "By the fitted force constants, the lowest optical mode at Γ is 44 cm⁻¹, moving the atoms mostly perpendicular to c, with 68% of its kinetic energy on In, 18% on Se (10% on Se1) and 14% on Y; and the lowest mode of the waves that double the cell, at q = (1/2, 0, 1/2), is 22 cm⁻¹, moving the atoms mostly along c, with 84% of its kinetic energy on In. Under 40 cm⁻¹ the fit can be off by tens of cm⁻¹, and can hide a weak instability. A mode can be low because its atoms are heavy, so these shares needn't show which atom is held most loosely.", "At 300 K its phonons are strongly damped. Heat then also shifts their frequencies, which is left out, and can change the value by a third or more.", "A separate calculation of its harmonic spectrum, by frozen waves, found no imaginary mode at its own wavevectors.", "The remaining notes are on the crystal's structure and ground state.", "Another structure of this formula, one built by analogy with a form of TlYSe₂, in space group R-3m, lies 20 meV per atom below the crystal.", "At its size, the gap in r²SCAN+rVV10 is typically 20 to 40% too narrow, by our tests, and can be under half the real one."]}, "run_times": {"this_property": ["Drawing of randomly displaced supercells: 1 s on 4 vCPUs (AMD EPYC).", "r²SCAN+rVV10 single point, 54 runs: from 9 s (24 atoms, 12 k-points) to 29 s (32 atoms, 24 k-points) on 16 vCPUs, summing to 14 min.", "r²SCAN+rVV10 single point, 100 runs: from 10 s (16 atoms, 2×2×2 k-mesh) to 61 s (28 atoms, 2×2×2 k-mesh) on 4 vCPUs (Intel Xeon), summing to 47 min.", "r²SCAN DFPT permittivity and Born charges with their ground state (4 atoms, 196 k-points, further k-points of its own for the field's response): 78 s on 4 vCPUs (Intel Xeon).", "phono3py and FourPhonon, phonon Boltzmann transport with three-phonon scattering and randomly sampled four-phonon processes, after a fit of force constants to given forces (4 atoms, 3,969 three-phonon q-points): 5.6 min on 16 vCPUs (Intel Xeon).", "Together these used 8.4 vCPU-hours."]}}